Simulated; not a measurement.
{"formula": "Sr3Pt4Ga4", "space_group": "Immm", "property": "plasma frequency and Fermi velocity", "method": {"name": "r²SCAN", "program": "The DFT code and BoltzTraP2 26.3.1", "known_error": "In our tests on 28 metals, its plasma frequencies missed the measured ones by 13% in the median and were mostly too high, most of all in the magnets Fe and FeSn, at 1.7 and 2.6 times the measured."}, "notes": ["BoltzTraP2 interpolated the bands from 1013 irreducible k-points. The sums over the Fermi surface are at 300 K, without spin–orbit coupling. The plasma frequency is Drude's, unscreened. All electrons are taken to have one mean free path λ, which isn't calculated. Correlations that make electrons heavier are left out."], "structure": {"cell": {"a": 4.451, "b": 4.332, "c": 25.375}, "sites": [["Sr", "2a", 0, 0, 0], ["Sr", "4j", 0.5, 0, 0.3529], ["Pt", "4i", 0, 0, 0.4468], ["Pt", "4j", 0.5, 0, 0.1989], ["Ga", "4i", 0, 0, 0.2482], ["Ga", "4j", 0.5, 0, 0.1007]], "relaxed_in": "r²SCAN", "starting_structure": "a calculated one from the Alexandria database"}, "values": {"plasma_frequency_eV": 4.42, "rms_fermi_velocity_1e5_m_per_s": 5.84, "resistivity_times_mean_free_path_1e-16_ohm_m2": 15.4, "lowest_plasma_frequency_eV": 4.05, "highest_plasma_frequency_eV": 4.94, "resistivity_times_mean_free_path_along_best_axis_1e-16_ohm_m2": 12.2, "resistivity_times_mean_free_path_along_worst_axis_1e-16_ohm_m2": 19.5}, "ground_state": {"method": "r²SCAN", "program": "dft", "energy_above_hull_meV_per_atom": 21, "magnetic_order": "none"}, "notes_on_the_results": {"notes": ["The plasma frequency is 4.94 eV along b, 4.23 along a and 4.05 along c, with a root mean square of 4.42. On their own k-mesh, these sums have 0.49 states per eV and atom at the Fermi level.", "The resistivity times λ is 12.2 × 10⁻¹⁶ Ω m² along b, 16.2 along a and 19.5 along c, with a harmonic mean of 15.4."]}, "run_times": {"this_property": ["r²SCAN single point with band energies, 7 runs (11 atoms, 200 k-points): from 13 s (bands at 67 k-points) to 46 s (bands at 1,013 k-points) on 16 vCPUs (AMD EPYC), summing to 2.7 min.", "BoltzTraP2, band interpolation and Boltzmann transport, 4 runs (11 atoms, 9 bands): from 5 s (67 irreducible k-points) to 10 s (1,013 irreducible k-points) on 4 vCPUs (AMD EPYC), summing to 29 s.", "Together these used 45 vCPU-minutes."]}}